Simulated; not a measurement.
{"formula": "LaTiSbO6", "space_group": "Pna2_1", "property": "refractive index and optical absorption", "method": {"name": "r²SCAN by independent particles, moved to HSE06's gap, without excitons, local fields, phonons or spin–orbit coupling", "program": "dft", "known_error": "In our tests on 54 crystals with direct gaps over 1.2 eV, it missed the refractive index measured below the gap by 3% on average, while Abbe numbers were about a quarter too high, and absorption near the edge was often only half the measured."}, "notes": ["If p, d or f levels of Sb form a band edge, spin–orbit coupling mixes them, which can brighten a weak or forbidden transition, though not one that parity forbids. r²SCAN misplaces the f levels of La, so the transitions from or to them are unreliable.", "The onsets share the error of HSE06's gap. In our tests on 35 oxides of early transition metals to which it gave over 4 eV, HSE06's gap was always wider than the measured one, mostly an edge of absorption, by 1.0 eV on average.", "Coordinates of k are in the reciprocal axes of the conventional cell.", "The remaining notes are on the crystal's structure and ground state.", "In a wide-gap oxide of Ti, V, Nb, Ta, Mo or W, the gap in r²SCAN is typically 0 to 15% below the measured edge of absorption, by our tests."], "values": {"refractive_index_at_long_wavelengths": 2.08, "electronic_permittivity": 4.33, "refractive_index_at_589_nm": 2.13, "refractive_index_at_589_nm_by_polarisation": {"along a": 2.09, "along b": 2.13, "along c": 2.18}, "birefringence_at_long_wavelengths": 0.079, "birefringence_at_589_nm": 0.091, "abbe_number": 28, "onset_of_direct_absorption_at_1_per_μm_eV": 4.58, "onset_above_band_gap_eV": 0.23, "onset_of_direct_absorption_at_10_per_μm_eV": 4.93, "direct_absorption_at_589_nm_per_μm": 0, "efficiency_of_an_ideal_solar_cell_0.5_μm_thick_by_direct_absorption_percent": 0.0}, "structure": {"cell": {"a": 10.937, "b": 5.492, "c": 7.552}, "sites": [["La", "4a", 0.0407, 0.0414, 0], ["Ti", "4a", 0.1458, 0.545, 0.2525], ["Sb", "4a", 0.1419, 0.5415, 0.7452], ["O", "4a", 0.0201, 0.2811, 0.2829], ["O", "4a", 0.0282, 0.2649, 0.7136], ["O", "4a", 0.1267, 0.6473, 0.4971], ["O", "4a", 0.1441, 0.4566, 0.0011], ["O", "4a", 0.2052, 0.8704, 0.1978], ["O", "4a", 0.2168, 0.8627, 0.8033]], "relaxed_in": "r²SCAN", "starting_structure": "a guess, made by putting other elements into another crystal's structure, and relaxing or resizing it with learned potentials"}, "ground_state": {"method": "r²SCAN", "program": "dft", "energy_above_hull_meV_per_atom": 0, "magnetic_order": "none"}, "notes_on_the_results": {"notes": ["Every transition is moved up by 1.15 eV, which makes the least direct gap 4.43 eV, as in HSE06. The band gap in HSE06 is 4.35 eV, and without phonons nothing is absorbed between the two.", "The transition across r²SCAN's least direct gap, at a point near k = (0, 0.33, 0), is weak: its Kane energy 2|p|²/m is 0.02 eV, as a mean over polarisations (0.00 along a, 0.05 along b and 0.01 along c). The first transition at that point whose mean Kane energy is 1 eV or more lies 1.26 eV higher.", "The polarisations' onsets lie close together: their spread, from where one reaches 1 per μm to where all do, is 0.07 eV.", "Up to 11 eV, the mean ε₂, smoothed by 0.1 eV, has peaks of 4.8 at 5.5 eV and 4.8 at 8.6 eV."]}, "run_times": {"this_property": ["HSE06 single point with band energies (36 atoms, 18 k-points, bands at 7 k-points): 53 s on 16 vCPUs (AMD EPYC).", "r²SCAN single point with independent-particle optics (36 atoms, 36 k-points, 18-point k-mesh for the optics, 317 bands, k·p interpolation between the k-points): 7.7 min on 4 vCPUs (Intel Xeon).", "r²SCAN single point with independent-particle optics (36 atoms, 36 k-points, 1 k-point for the optics, 123 empty bands): 2.5 min on 4 vCPUs (Intel Xeon).", "Together these used 55 vCPU-minutes."]}}